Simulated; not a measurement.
{"formula": "YAl3C3", "space_group": "P6_3/mmc", "property": "electronic permittivity and Born charges", "method": {"name": "HSE06 perturbation theory, with the ions held, on the structure from r²SCAN", "program": "dft", "known_error": "In our tests of HSE06 on 19 crystals without moments, the electronic permittivity was typically 2% from the measured one, and at worst 35% too low."}, "notes": ["The indices and the reflectance, at normal incidence, hold well below the gap and above the vibrations, and the polarisability is by Clausius and Mossotti's relation. A single permittivity is a mean over directions, and the single index and the reflectance follow from the mean electronic permittivity. The principal indices are listed lowest first, and the birefringence is their spread.", "Tensors have x along a and y in the plane of a and b, and a Born tensor is that of the atom at its site's listed position, with a row for each direction of the field. An element's sites are numbered in the structure's order.", "The structure's stability wasn't tested in HSE06.", "The remaining notes are on the crystal's structure and ground state.", "In an intermetallic compound, boride, carbide or silicide of a transition metal, the gap in r²SCAN can be too wide as well as too narrow."], "caution": "Some of these results are doubtful; see the notes after them.", "values": {"electronic_permittivity": 9.33, "refractive_index": 3.05, "principal_refractive_indices": [2.997, 2.997, 3.164], "birefringence": 0.167, "reflectance_below_the_gap": 0.257, "electronic_polarisability_Å3_per_formula_unit": 15.4, "electronic_permittivity_tensor": [[8.98, 0, 0], [0, 8.98, 0], [0, 0, 10.0]], "born_charges_e": [{"site": "Y", "mean": 3.86, "tensor": [[3.96, 0, 0], [0, 3.96, 0], [0, 0, 3.67]]}, {"site": "Al1", "mean": 2.92, "tensor": [[2.37, 0, 0], [0, 2.37, 0], [0, 0, 4.02]]}, {"site": "Al2", "mean": 2.32, "tensor": [[2.16, 0, 0], [0, 2.16, 0], [0, 0, 2.64]]}, {"site": "C1", "mean": -3.34, "tensor": [[-2.69, 0, 0], [0, -2.69, 0], [0, 0, -4.62]]}, {"site": "C2", "mean": -4.04, "tensor": [[-3.98, 0, 0], [0, -3.98, 0], [0, 0, -4.17]]}]}, "structure": {"cell": {"a": 3.421, "c": 17.275}, "sites": [["Y", "2a", 0, 0, 0], ["Al", "2c", "1/3", "2/3", 0.25], ["Al", "4f", "1/3", "2/3", 0.6342], ["C", "2d", "1/3", "2/3", 0.75], ["C", "4f", "1/3", "2/3", 0.0935]], "relaxed_in": "r²SCAN", "starting_structure": "a calculated one from the Materials Project"}, "ground_state": {"method": "r²SCAN", "program": "dft", "energy_above_hull_meV_per_atom": 0, "magnetic_order": "none"}, "notes_on_the_results": {"notes": ["Where the gap without exact exchange is narrow or closed, as it is here, HSE06's electronic permittivity can be far off."]}, "run_times": {"this_property": ["HSE06 single point (14 atoms, 98 k-points): 27 s on 16 vCPUs (AMD EPYC).", "HSE06 DFPT permittivity and Born charges with their ground state (14 atoms, 98 k-points, 1,024-point k-mesh for the field's response in a reduced basis, 16-point k-mesh for the exact exchange in that response): 12 min on 16 vCPUs (AMD EPYC).", "Together these used 3.2 vCPU-hours."]}}